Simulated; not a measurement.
{"formula": "Mg3TeSe2", "space_group": "Cc", "property": "point defect", "of": {"defect": "Se on Te's site"}, "method": {"name": "r²SCAN+rVV10 supercell at one k-point, searched from several starting structures in PBEsol, corrected for its size, and set against HSE06's band edges", "program": "VASP 6.6.1, with our DFT code for the band edges and the permittivity, and pydefect 0.10.1 for the correction", "known_error": "This sort of defect wasn't checked systematically, but donors' levels deeper than 0.1 eV were 0.4 eV from measured ones on average, and anion vacancies' 0.6 eV; formation energies were 0.5 eV off for Schottky and Frenkel pairs, nearly all in halides, and a like calculation of neutral oxygen vacancies was 0.8 eV off."}, "notes": ["Charges from +2 to −2 were calculated, in a supercell of 48 atoms whose images lie 11.4 Å apart. There, at one mean-value k-point, away from Γ, VASP relaxed 15 defect structures with PBEsol, and then, with r²SCAN+rVV10, the best at each charge that the defect held. A relaxation stops, often at its first step in the second functional, once it is predicted to gain under 4 meV more in the first or 8 meV in the second, and that gain is counted. One that runs out of steps may have up to 50 meV left. The size correction (after Kumagai and Oba) uses a static permittivity of 6.9 to 7.0 by axis.", "An electron that might trap itself beside it wasn't sought. Only the nearest neighbours are listed, so longer bonds may be left out.", "The remaining notes are on the crystal's structure and ground state.", "The gap in r²SCAN+rVV10 is typically 20 to 30% too narrow, by our tests.", "With spin–orbit coupling a gap in r²SCAN+rVV10 is usually too narrow, so it needn't be nearer the real one than the gap without."], "caution": "Some of these results are doubtful; see the notes after them.", "values": {"stable_charges": null, "transition_levels": null, "formation_energy_with_fermi_level_at_valence_band_top_eV": null, "formation_energy_with_fermi_level_in_mid_gap_eV": null}, "structure": {"cell": {"a": 7.461, "b": 12.939, "c": 7.452, "beta": 109.3}, "sites": [["Mg", "4a", 0, 0.0824, 0], ["Mg", "4a", 0.0262, 0.239, 0.5018], ["Mg", "4a", 0.031, 0.4057, 0.0222], ["Te", "4a", 0.3934, 0.086, 0.1308], ["Se", "4a", 0.3928, 0.2544, 0.6339], ["Se", "4a", 0.3947, 0.4175, 0.1332]], "relaxed_in": "r²SCAN+rVV10", "starting_structure": "a calculated one from the Alexandria database"}, "ground_state": {"method": "r²SCAN+rVV10", "program": "our DFT code", "energy_above_hull_meV_per_atom": 27, "magnetic_order": "none"}, "notes_on_the_results": {"notes": ["The band edges are HSE06's, by our DFT code, 3.2 eV apart. Aligned by the mean electrostatic potential, HSE06's valence-band top lies 0.30 eV below r²SCAN+rVV10's, and its conduction-band bottom 0.01 eV above r²SCAN+rVV10's, whose gap is 2.93 eV with the supercell's settings. These values leave out spin–orbit coupling, which narrows the ground state's gap by 0.13 eV. Unless it is said below, a deep level stays put while those edges move, so its depth changes by that edge's shift.", "The defect's levels aren't settled, since at a charge of +2 the whole cell rearranged. Started from the same rearrangement, the perfect supercell gains nothing that matters in PBEsol, so the rearrangement is the defect's own, and reaches too far for this cell.", "The study goes on without counting those runs of the defect, so none of the numbers below is settled. That leaves no calculated state at a charge of +2, though one there may be stable. It may lie far lower, so any formation energy below may be far too high, and any charge beyond those that were calculated is a guess. As the Fermi level rises through the gap, the defect's charge goes from +1 to 0. (+1/0) lies 0.29 eV above the valence-band top and 2.95 eV below the conduction-band bottom: its hole traps itself on a pair of Te that were 4.32 Å apart. That comes from the closed shell's own orbital, counted from the band edge, which avoids the self-interaction that spreads such a carrier. This level moves with that edge, so HSE06's shift is no part of its depth. This study doesn't try the perfect crystal, which may trap a hole as deeply by itself.", "At a charge of 0, it has 4 Mg at 2.59 to 2.61 Å, where Te had 4 Mg at 2.77 Å. At a charge of +1 the defect has the trapped hole. It is shared by two Te, which close from 4.32 to 3.88 Å and hold 37% of its orbital each.", "Formation energy, not settled: 0.12 eV with the Fermi level in mid-gap (−0.17 eV at the valence-band top and 0.12 eV at the conduction-band bottom), under the conditions of growth that favour the defect most, with chemical potentials, counted from the elements at 0 K, of −0.98 eV for Se and −0.09 eV for Te, in equilibrium with solid MgSe from the Materials Project and solid MgTe from the Materials Project. Where the energy is below zero, the defect would form until it had moved the Fermi level. These energies put the crystal 27 meV per atom above its competing phases of other formulas, which is within the functional's error, so it is taken as level with them, which narrows the chemical potentials' range or fixes them.", "At a charge of +1 the defect can capture an electron from the conduction-band bottom, which frees 2.95 eV. Its luminescence isn't settled, since its levels aren't, so these numbers are only for information. The atoms then move, by 4.7 amu^½ Å in mass-weighted distance, and give 0.51 eV to phonons, so the emission peaks at 2.44 eV. Of that relaxation, 0.09 eV is the correction for the cell's size, mostly for the ions' polarisation beyond it. The motion and its forces are only those within the cell. By the forces that set off that motion, the phonons' mean energy is 26 meV, and so the Huang–Rhys factor is 20. That makes the band 0.27 eV wide at half its height in the cold, and 0.40 eV at 300 K. The two states' parabolas cross 2.9 eV up, which is the classical barrier to capture without light. Any error in HSE06's gap passes into these energies.", "At a charge of +2 at least one starting structure didn't settle, or rearranged the whole cell, and is left out.", "These further numbers aren't settled. A state at a charge of +2 isn't counted, since the whole cell rearranged. If it is counted, then by r²SCAN+rVV10's own states, at +2 and 0, without the trapped one, the uncounted state at a charge of +2 misses being stable by 1.11 eV."]}, "run_times": {"this_property": ["Our DFT code, r²SCAN single point, 2 runs (12 atoms): 14 s (3×3×3 k-mesh) and 37 s (5×5×5 k-mesh) on 4 vCPUs (AMD EPYC).", "Our DFT code, r²SCAN single point with band energies (12 atoms, 3×3×3 k-mesh, bands at 77 k-points): 17 s on 16 vCPUs (AMD EPYC).", "Our DFT code, r²SCAN single point with band energies, 2 runs (12 atoms): 19 s (3×3×3 k-mesh, bands at 10 k-points) and 27 s (4×4×4 k-mesh, bands at 4 k-points) on 4 vCPUs (AMD EPYC).", "Our DFT code, HSE06 single point with band energies (12 atoms, 3×3×3 k-mesh, bands at 2 k-points): 2.1 min on 16 vCPUs (AMD EPYC).", "Our DFT code, r²SCAN DFPT Γ-point phonons, permittivity and Born charges with their ground state (12 atoms, 3×3×3 k-mesh, further k-points of its own for the field's response): 74 s on 16 vCPUs (AMD EPYC).", "pydefect, finite-size charge corrections, 21 runs: 2 to 4 s each on 4 vCPUs (AMD EPYC), summing to 56 s.", "Its runs, timed or not, include those on the perfect crystal, and any on an element, but not those behind its hull of competing phases."]}}